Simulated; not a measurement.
{"series": "Capture at the levels of Ca_Ga–Zn_Ga in wurtzite GaN", "what_changes": "the charge", "about": "These values are gathered from the members' own records, and the series may have further members that aren't given here. A pair of members is compared in the methods that have both. The methods disagree on it if two put it in opposite orders, each by more than any stated margin, and it's otherwise too close to tell if one is within that margin. Signs are counted likewise. A percentage is null where the mean size is within the margin. Agreement between methods doesn't show that they're right.", "quantities": [{"quantity": "the level above the valence band, in eV", "methods_and_checks": ["DFT, in supercells of 120 to 224 sites, with the screened hybrid HSE06, r²SCAN with 1/ε∞ of exact exchange (DD-r²SCAN), the middle-range hybrid HISS and plain r²SCAN. Each has its own band edges and its own curves, along the line between the two charges' minima. A small v is a vacancy. HSE06's levels passed their lab check, missing 55 measured ones, mostly in Si, Ge and GaN, by 0.13 eV on average (10% of the gap), while HISS's and r²SCAN's failed it. HSE06's differences within a host missed by 0.14 eV, nearly their own mean size, its only three in oxides were about 0.4 eV too shallow, and no gate oxide or silicon nitride was checked."], "members": [{"member": "(0/-1)", "note": "0 is never the stable charge. Its own record has further notes.", "HSE06": 0.46, "DD-r²SCAN": 0.74, "HISS": 0.82, "r²SCAN": 0.16}, {"member": "(-1/-2)", "note": "Its own record has further notes.", "HSE06": 1.37, "DD-r²SCAN": 1.67, "HISS": 1.77, "r²SCAN": 0.98}], "agreement": {"margin": 0.03, "all methods": {"on_each_member's_sign": {"disagree": 0}, "on_each_pair's_order": {"disagree": 0}}, "DD-r²SCAN against HSE06": {"on_each_member's_sign": {"disagree": 0}, "on_each_pair's_order": {"disagree": 0}, "mean_difference": 0.29, "mean_absolute_difference_as_percent_of_the_mean_size": 31.7, "mean_absolute_difference_in_changes_between_members_as_percent_of_their_mean_size": 2.2}, "HISS against HSE06": {"on_each_member's_sign": {"disagree": 0}, "on_each_pair's_order": {"disagree": 0}, "mean_difference": 0.38, "mean_absolute_difference_as_percent_of_the_mean_size": 41.5, "mean_absolute_difference_in_changes_between_members_as_percent_of_their_mean_size": 4.4}, "r²SCAN against HSE06": {"on_each_member's_sign": {"disagree": 0}, "on_each_pair's_order": {"disagree": 0}, "mean_difference": -0.345, "mean_absolute_difference_as_percent_of_the_mean_size": 37.7, "mean_absolute_difference_in_changes_between_members_as_percent_of_their_mean_size": 9.9}}}, {"quantity": "the mean of the two charges' relaxation energies, in eV", "methods_and_checks": ["DFT, in supercells of 120 to 224 sites, with the screened hybrid HSE06, r²SCAN with 1/ε∞ of exact exchange (DD-r²SCAN), the middle-range hybrid HISS and plain r²SCAN. Each has its own band edges and its own curves, along the line between the two charges' minima. A small v is a vacancy. These missed their lab check: 20 in HSE06, mostly in GaN, were too large by 0.17 eV on average (53% of their mean), as an offset and not a factor, though changes within a host were good to 28%."], "members": [{"member": "(0/-1)", "note": "0 is never the stable charge. Its own record has further notes. HSE06's and DD-r²SCAN's rest on an extended curve.", "HSE06": 0.55, "DD-r²SCAN": 0.62, "HISS": 0.73, "r²SCAN": 0.16}, {"member": "(-1/-2)", "note": "Its own record has further notes.", "HSE06": 0.56, "DD-r²SCAN": 0.59, "HISS": 0.68}]}, {"quantity": "the classical barrier to capturing an electron, in eV, where the level is in the gap and the curves give one under 2.5", "methods_and_checks": ["DFT, in supercells of 120 to 224 sites, with the screened hybrid HSE06, r²SCAN with 1/ε∞ of exact exchange (DD-r²SCAN), the middle-range hybrid HISS and plain r²SCAN. Each has its own band edges and its own curves, along the line between the two charges' minima. A small v is a vacancy. These missed their lab check: half of 16 in HSE06 were 0.12 to 2.3 eV where the measured activation energy is under 0.09, so a high one doesn't show that the real capture is slow."], "members": [{"member": "(0/-1)", "note": "0 is never the stable charge. Its own record has further notes. HSE06's, DD-r²SCAN's and HISS's rest on an extended curve."}, {"member": "(-1/-2)", "note": "Its own record has further notes."}]}, {"quantity": "the classical barrier to capturing a hole, in eV, where the level is in the gap and the curves give one under 2.5", "methods_and_checks": ["DFT, in supercells of 120 to 224 sites, with the screened hybrid HSE06, r²SCAN with 1/ε∞ of exact exchange (DD-r²SCAN), the middle-range hybrid HISS and plain r²SCAN. Each has its own band edges and its own curves, along the line between the two charges' minima. A small v is a vacancy. These missed their lab check: half of 16 in HSE06 were 0.12 to 2.3 eV where the measured activation energy is under 0.09, so a high one doesn't show that the real capture is slow."], "members": [{"member": "(0/-1)", "note": "0 is never the stable charge. Its own record has further notes. HSE06's, DD-r²SCAN's and HISS's rest on an extended curve.", "HSE06": 0.0, "DD-r²SCAN": 0.01, "HISS": 0.01, "r²SCAN": 0.0}, {"member": "(-1/-2)", "note": "Its own record has further notes. HSE06's is 0.4 to 0.6, by where the extension begins. HISS's and r²SCAN's rest on an extended curve. In HSE06 the range of the hole's barrier includes an extension from a point at which two orbitals seem to mix, which tends to be too high."}]}]}